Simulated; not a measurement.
{"formula": "CoSeO4·H2O", "space_group": "C2/c", "property": "band gap and magnetic moments under pressure", "method": {"name": "r²SCAN+U (U = 2.3 eV on Co), from cells of slightly less and more volume with the shape and atoms relaxed, at 0 K", "program": "dft", "known_error": "In our tests of r²SCAN on nine mostly stiff crystals without moments, the gap's dE/d ln V was on average 1.0 eV from the measured one and its dE/dP 7 meV per GPa, though a soft crystal's error per GPa can be many times that, and those tests say nothing of a magnet's slopes."}, "notes": ["The remaining notes are on the crystal's structure and ground state.", "In our tests on oxides, the gap in r²SCAN with a U missed measured ones by 0.5 eV on average, and was about as often too wide as too narrow.", "r²SCAN+U can choose the wrong magnetic order, or give one to a crystal that really has none."], "caution": "Some of these results are doubtful; see the notes after them.", "values": {"gap_slope_with_pressure_meV_per_GPa": -2.2, "gap_slope_with_log_volume_eV": 0.11, "least_direct_gap_slope_with_log_volume_eV": 0.11, "log_moment_slope_with_log_volume": 0.01, "hydrostatic_bulk_modulus_GPa": 50.5}, "structure": {"cell": {"a": 7.064, "b": 8.055, "c": 7.563, "beta": 116.59}, "sites": [["Co", "4c", 0.25, 0.25, 0], ["H", "8f", 0.0792, 0.0473, 0.7013], ["Se", "4e", 0, 0.4133, 0.25], ["O", "4e", 0, 0.8801, 0.25], ["O", "8f", 0.0108, 0.2977, 0.0765], ["O", "8f", 0.2154, 0.4691, 0.8482]], "relaxed_in": "r²SCAN+U (U = 2.3 eV on Co)", "starting_structure": "a calculated one from the Materials Project"}, "ground_state": {"method": "r²SCAN+U", "program": "dft", "energy_above_hull_meV_per_atom": 0, "band_gap_eV": 3.48, "magnetic_order": "antiferromagnetic"}, "notes_on_the_results": {"notes": ["With 2% less and more volume (steps of 0.02 in ln V), and the shape and atoms relaxed, in the same magnetic order, the pressure changes by +1.06 and −0.96 GPa, which is a bulk modulus of 50.5 GPa. Each 1% of volume changes a by 0.21%, b by 0.33% and c by 0.28%, and the angles too.", "The r²SCAN+U gap changes by −2 meV when squeezed and by +2 meV when stretched, so dE/d ln V is 0.11 eV and dE/dP is −2.2 meV per GPa.", "The gap stays direct, so the least direct gap has nearly the same slope.", "The integral of the spin density's size, which is 0.33 μB per atom, changes by −0.02% when squeezed and by +0.02% when stretched, so d ln m/d ln V is 0.01.", "A slope of under 1 eV in the volume is within the method's error, so even its sign is unsure."]}, "run_times": {"this_property": ["r²SCAN+U relaxation in a fixed cell, 7 runs (36 atoms, 120 k-points, spin-polarised): from 81 s (2 steps) to 4.1 min (6 steps) on 16 vCPUs (AMD EPYC), summing to 17 min.", "r²SCAN+U single point with band energies, 3 runs (36 atoms, 120 k-points, bands at 36 k-points, spin-polarised): 40 to 52 s each on 16 vCPUs (AMD EPYC), summing to 2.4 min.", "Together these used 5.3 vCPU-hours."]}}